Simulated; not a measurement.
{"formula": "Sc4Pt2Ga", "space_group": "R-3m", "property": "plasma frequency and Fermi velocity", "method": {"name": "r²SCAN", "program": "The DFT code and BoltzTraP2 26.3.1", "known_error": "In our tests on 28 metals, its plasma frequencies missed the measured ones by 13% in the median and were mostly too high, most of all in the magnets Fe and FeSn, at 1.7 and 2.6 times the measured."}, "notes": ["BoltzTraP2 interpolated the bands from 144 irreducible k-points. The sums over the Fermi surface are at 300 K, without spin–orbit coupling. The plasma frequency is Drude's, unscreened. All electrons are taken to have one mean free path λ, which isn't calculated. Correlations that make electrons heavier are left out."], "values": {"plasma_frequency_eV": 2.65, "rms_fermi_velocity_1e5_m_per_s": 2.93, "resistivity_times_mean_free_path_1e-16_ohm_m2": 21.9, "lowest_plasma_frequency_eV": 2.4, "highest_plasma_frequency_eV": 2.77, "resistivity_times_mean_free_path_along_best_axis_1e-16_ohm_m2": 20.7, "resistivity_times_mean_free_path_along_worst_axis_1e-16_ohm_m2": 24.9}, "structure": {"cell": {"a": 4.612, "c": 22.551}, "sites": [["Sc", "6c", 0, 0, 0.1284], ["Sc", "6c", 0, 0, 0.3808], ["Pt", "6c", 0, 0, 0.2509], ["Ga", "3a", 0, 0, 0]], "relaxed_in": "r²SCAN", "starting_structure": "a calculated one from the Alexandria database"}, "ground_state": {"method": "r²SCAN", "program": "dft", "energy_above_hull_meV_per_atom": 53, "magnetic_order": "none"}, "notes_on_the_results": {"notes": ["The plasma frequency is 2.77 eV in the ab plane and 2.40 along c, with a root mean square of 2.65. On their own k-mesh, these sums have 0.62 states per eV and atom at the Fermi level.", "The resistivity times λ is 20.7 × 10⁻¹⁶ Ω m² in the ab plane and 24.9 along c, with a harmonic mean of 21.9."]}, "run_times": {"this_property": ["r²SCAN single point with band energies, 2 runs (7 atoms, 392 k-points): 13 s (bands at 58 k-points) and 17 s (bands at 144 k-points) on 4 vCPUs.", "r²SCAN single point with band energies (7 atoms, 392 k-points, bands at 320 k-points): 13 s on 16 vCPUs (AMD EPYC).", "BoltzTraP2, band interpolation and Boltzmann transport, 2 runs (7 atoms, 6 bands): 4 s (144 irreducible k-points) and 5 s (58 irreducible k-points) on 4 vCPUs (Intel Xeon).", "Together these used 6.1 vCPU-minutes."]}}